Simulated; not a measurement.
{"formula": "ScPdIn", "space_group": "P-62m", "property": "optical response and colour of a metal", "method": {"name": "r²SCAN", "program": "dft", "known_error": "In our tests on 21 metals, its reflectance near 633 nm missed the measured one by 4 percentage points in the median, but by 19 to 28 in copper, TiN and AuAl₂, and in an earlier test by 38 in VN."}, "notes": ["The spectrum is that of independent particles, without local fields or spin–orbit coupling. The free electrons' damping isn't calculated, but taken as 0.1 eV. The transitions between bands are smeared by 0.1 eV, and their lifetimes, which would smooth peaks and dips, are left out.", "A reflectance is a flat surface's at normal incidence, and the colour is that of its mirror reflection in daylight. They and ε are means over polarisations. The film is free-standing and has that mean ε, and the sunlight is AM1.5G. The sphere is far smaller than the wavelength, and a value for a range is a mean over photon energy.", "The lowest plasmon is taken as the first energy at which ε₁ rises through zero with an ε₂ under 2, or under 5 if that zero is sharp. The strongest peak of energy loss can lie far higher. Over 8 eV ε₁ often grazes zero, so the plasmon can be many eV wide, and another zero could have counted. Its energy hasn't been tested against measurement."], "caution": "The crystal's structure or ground state is in some doubt; see the notes after the results.", "values": {"unscreened_plasma_energy_of_free_electrons_eV": 3.52, "least_unscreened_plasma_energy_over_polarisations_eV": 2.76, "polarisation_of_plasmon_and_onset": "along c", "lowest_plasmon_eV": 11.7, "interband_onset_eV": null, "reflectance_percent": {"450 nm": 46, "550 nm": 54, "633 nm": 62, "650 nm": 62}, "permittivity_at_633_nm": {"ε1": -6.4, "ε2": 25}, "interband_ε2": {"0.5 eV": 23, "0.75 eV": 25, "1 eV": 35, "1.25 eV": 32, "1.5 eV": 29, "2 eV": 23, "3 eV": 12, "5 eV": 8.1}, "plasmonic_quality_−ε1/ε2_at_633_nm": 0.26, "colour_CIELAB": {"L*": 79, "a*": 4, "b*": 9, "C*": 10}, "sunlight_absorbed_by_an_opaque_piece_percent": 44, "daylight_through_a_10_nm_film_percent": 27, "width_of_hyperbolic_range_eV": 0.0, "absorption_of_a_small_sphere_in_water_um2_per_um3": {"400 to 700 nm": 17, "700 to 1350 nm": 4.4}, "mean_interband_ε2_from_800_to_2500_nm": 29}, "structure": {"cell": {"a": 7.644, "c": 3.443}, "sites": [["Sc", "3f", 0.3978, 0, 0], ["Pd", "1a", 0, 0, 0], ["Pd", "2d", "1/3", "2/3", 0.5], ["In", "3g", 0.7254, 0, 0.5]], "relaxed_in": "r²SCAN", "starting_structure": "a calculated one from the Alexandria database"}, "ground_state": {"method": "r²SCAN", "program": "dft", "energy_above_hull_meV_per_atom": 0, "magnetic_order": "none"}, "notes_on_the_results": {"notes": ["The free electrons' plasma energy is 3.52 eV (2.8 across c and 4.7 along c). The plasmon is given for light polarised along c, where the crystal conducts best. That polarisation's ε₁ first rises through zero at 0.79 eV, but with an ε₂ of 19 that is too damped to count as a plasmon. The lowest zero that is sharp, or has little loss, is the plasmon at 11.70 eV.", "Up to 8 eV, the mean ε₂ of the transitions between bands has a local peak of 35 at 1.0 eV. For light polarised along c, the ε₂ of the transitions between bands is already over 1 at 0.3 eV, the lowest energy that is looked at, so no onset is given. A clear window, in which it stays under 1 just above the plasmon, is looked for only where the plasmon lies under 5 eV.", "At 633 nm, depending on the polarisation, it reflects 64% across c and 59% along c, a contrast of 5 points.", "The absorption of a small sphere of it in water has no strong, clear peak between 0.5 and 5 eV, but rises to 68 μm² per μm³ by 5 eV. The sphere's plasmon needs ε₁ near −3.5 and a small ε₂.", "From 1.32 eV to 1.86 eV, ε₁ is negative for one polarisation and positive for another, and that is the widest of several such stretches. But to count as hyperbolic it has to be larger in size than ε₂ in both, and no such range is 0.05 eV wide. Within that stretch it comes nearest at 1.46 eV, where ε is 6.4 + 31i across c and −6.5 + 30i along c.", "The remaining notes are on the crystal's structure and ground state.", "Learned potentials relaxed some other structures of this formula and put them higher, and DFT didn't calculate them, so one may still be lower."]}, "run_times": {"this_property": ["r²SCAN single point with independent-particle optics (9 atoms, 468 k-points, 81 empty bands): 27 min on 4 vCPUs (AMD EPYC)."]}}